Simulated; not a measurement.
{"formula": "GdHfF7", "space_group": "P2_1", "property": "effective masses", "method": {"name": "r²SCAN without spin–orbit coupling or phonons, as the bare bands' conductivity masses, averaged over each edge's carriers at 300 K", "program": "The DFT code and BoltzTraP2 26.3.1"}, "notes": ["A carrier's mass is the harmonic mean over directions.", "The distance to the next band is the least at one k-point, among the states within 0.1 eV of the edge.", "Spin–orbit coupling on its heavy atoms can change the masses markedly.", "The moments are held in their order, which a real crystal may have lost at 300 K. Another order, even of nearly the same energy, can halve or double a heavy mass.", "Values are capped at 50 mₑ. A heavier mass is only rough, and the interpolation's noise can make it far too light.", "Coordinates of k are in the reciprocal axes of the conventional cell.", "The remaining notes are on the crystal's structure and ground state.", "The gap of a halide in r²SCAN is typically 25 to 35% too narrow, by our tests.", "With spin–orbit coupling a gap in r²SCAN is usually too narrow, so it needn't be nearer the real one than the gap without.", "r²SCAN can choose the wrong magnetic order, or give one to a crystal that really has none."], "caution": "Some of these results are doubtful; see the notes after them.", "structure": {"cell": {"a": 6.111, "b": 5.781, "c": 8.279, "beta": 102.78}, "sites": [["Gd", "2a", 0.155, 0, 0.1873], ["Hf", "2a", 0.3132, 0.991, 0.725], ["F", "2a", 0.0667, 0.2232, 0.7102], ["F", "2a", 0.0498, 0.3068, 0.0231], ["F", "2a", 0.1016, 0.7219, 0.7089], ["F", "2a", 0.2646, 0.9981, 0.4786], ["F", "2a", 0.3598, 0.9864, 0.9717], ["F", "2a", 0.4462, 0.2533, 0.2673], ["F", "2a", 0.4418, 0.7286, 0.2554]], "relaxed_in": "r²SCAN", "starting_structure": "a calculated one from the Materials Project"}, "values": {"electron_mass_mₑ": "over 50", "electron_masses_by_direction_mₑ": {"along b": "over 50", "along a": "over 50", "normal to the ab plane": "over 50"}, "electron_density_of_states_mass_mₑ": 45, "effective_density_of_conduction_states_at_300_K_per_cm3": 7.7e+21, "conduction_bottom_at": "zone-boundary point k = (0.5, 0, −0.5)", "distance_to_the_next_conduction_band_of_its_spin_eV": 0.0, "hole_mass_mₑ": 48, "hole_masses_by_direction_mₑ": {"along b": 22, "at 16° from c": "over 50", "at 16° from the normal to the bc plane": "over 50"}, "hole_density_of_states_mass_mₑ": 21, "effective_density_of_valence_states_at_300_K_per_cm3": 2.4e+21, "valence_top_at": "zone-boundary point k = (0.5, 0, −0.5)", "distance_to_the_next_valence_band_of_its_spin_eV": 0.03}, "ground_state": {"method": "r²SCAN", "program": "dft", "energy_above_hull_meV_per_atom": 17, "magnetic_order": "antiferromagnetic", "kind_of_order_is_decided_in_this_method": false}, "notes_on_the_results": {"notes": ["Electrons, whose edge lies at the zone-boundary point k = (0.5, 0, −0.5): 300 mₑ along b, 440 along a and 7300 normal to the ab plane, with a harmonic mean of 520. Their density-of-states mass, with all bands and valleys, is 45.5 mₑ. At the edge's own wavevector, the next band of its spin lies 0.03 eV higher. Among the states within 0.1 eV of the edge, that vertical distance falls to zero.", "Holes, whose edge lies at the zone-boundary point k = (0.5, 0, −0.5): 21.6 mₑ along b, 83 at 16° from c and 250 at 16° from the normal to the bc plane, with a harmonic mean of 48.2. Their density-of-states mass, with all bands and valleys, is 21.0 mₑ. At the edge's own wavevector, the next band of its spin lies 0.09 eV lower. Among the states within 0.1 eV of the edge, that vertical distance falls to about 0.03 eV.", "HSE06 puts the conduction bottom at Γ, so the electrons' masses may differ from these.", "The conduction bottom may be gadolinium's empty 4f level, as it chiefly was in 13 of the 29 crystals with Gd and a gap over 4 eV whose edges we analysed. The electrons' masses then depend strongly on where that level falls, and in one repeat a second code's was nearly three times as heavy.", "The remaining notes are on the crystal's structure and ground state.", "The magnetic order is undecided, since the lowest states are too close to rank with confidence.", "The gap depends on the order: in r²SCAN and on the same k-points, another state, with a net moment of 7.0 μB per formula unit, has a gap that is 0.09 eV narrower."], "on_the_method": {"known_error": "We have no test on magnets or on bands as narrow as its electrons' and holes', whose masses depend strongly on the functional, and whose real carriers often hop as small polarons."}}, "run_times": {"this_property": ["r²SCAN single point with band energies, 4 runs (18 atoms, 150 k-points, spin-polarised): from 55 s (bands at 101 k-points) to 3.0 min (bands at 320 k-points) on 16 vCPUs (Intel Xeon), summing to 7.7 min.", "BoltzTraP2, band interpolation and Boltzmann transport (18 atoms, 30 bands, 101 irreducible k-points): 8 s on 4 vCPUs (AMD EPYC).", "Together these used 2.0 vCPU-hours."]}}